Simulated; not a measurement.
{"formula": "GaAlSeS", "space_group": "P3m1", "property": "infrared spectrum", "method": {"name": "r²SCAN+rVV10, from the harmonic vibrations at Γ and the Born charges, with the response to a field in r²SCAN", "program": "dft", "known_error": "In our tests of r²SCAN on 200 measured infrared and Raman lines of 41 crystals, half of the frequencies were within 1.6% and nine in ten within 7%, soft ones worst, but no intensity was compared with a measurement."}, "notes": ["By symmetry, the optical modes are 3A1 + 3E, seen in both Raman and infrared spectra.", "Only a few kinds of bond are examined in naming a mode's motion, so it may also stretch others.", "The lines are at their harmonic, transverse frequencies. Stability away from Γ wasn't calculated. Intensities are areas, averaged over directions and for a mole of the formula as it's written. A relative one has the largest as 100. Brackets give the direction of the field that is absorbed. Only the main shares of the kinetic energy are given.", "The remaining notes are on the crystal's structure and ground state.", "The gap in r²SCAN+rVV10 is typically 20 to 30% too narrow, by our tests."], "values": {"infrared_active_lines": 6, "strongest_line_cm-1": 363, "its_intensity_km_per_mol": 705, "total_intensity_km_per_mol": 1053, "highest_polar_longitudinal_frequency_cm-1": 445, "lines": [{"frequency_cm-1": 78, "symmetry": "E (⊥ c)", "relative_intensity": 0, "raman_active": true, "kinetic_energy": "S 40%, Al 32%"}, {"frequency_cm-1": 172, "symmetry": "A1 (∥ c)", "relative_intensity": 0, "raman_active": true, "kinetic_energy": "S 49%, Se 34%, Al 16%"}, {"frequency_cm-1": 215, "symmetry": "E (⊥ c)", "relative_intensity": 34, "raman_active": true, "kinetic_energy": "Ga 53%, Se 47%", "motion": "stretches Ga–Se"}, {"frequency_cm-1": 274, "symmetry": "A1 (∥ c)", "relative_intensity": 6, "raman_active": true, "kinetic_energy": "Ga 57%, Se 27%", "motion": "stretches Ga–Se"}, {"frequency_cm-1": 363, "symmetry": "E (⊥ c)", "relative_intensity": 100, "raman_active": true, "kinetic_energy": "Al 55%, S 45%", "motion": "stretches Al–S"}, {"frequency_cm-1": 436, "symmetry": "A1 (∥ c)", "relative_intensity": 10, "raman_active": true, "kinetic_energy": "Al 70%, S 21%"}]}, "structure": {"cell": {"a": 3.673, "c": 7.95}, "sites": [["Ga", "1a", 0, 0, 0], ["Al", "1a", 0, 0, 0.312], ["Se", "1b", "1/3", "2/3", 0.848], ["S", "1c", "2/3", "1/3", 0.4346]], "relaxed_in": "r²SCAN+rVV10", "starting_structure": "a calculated one from the Alexandria database"}, "ground_state": {"method": "r²SCAN+rVV10", "program": "dft", "energy_above_hull_meV_per_atom": 67, "magnetic_order": "none"}, "notes_on_the_results": {"notes": ["The Born charges, as means over directions and each element's atoms, are 1.61 for Ga, 1.99 for Al, −1.73 for Se and −1.86 for S. A line's dipole needn't follow from the mean Born charges, since their principal values run from 0.60 to 2.12 for Ga, from 1.31 to 2.32 for Al, from −2.19 to −0.83 for Se and from −2.25 to −1.08 for S."]}, "run_times": {"this_property": ["r²SCAN+rVV10 finite-difference Γ-point phonons with their ground state (4 atoms, 243 k-points): 19 s on 16 vCPUs (Intel Xeon).", "r²SCAN DFPT permittivity and Born charges with their ground state (4 atoms, 243 k-points, further k-points of its own for the field's response): 41 s on 4 vCPUs (Intel Xeon).", "Together these used 7.8 vCPU-minutes."]}}